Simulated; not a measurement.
{"series": "Single impacts of Ar at 25 eV on fluorinated monoclinic HfO₂(-111), with 18.3 F per nm², after 2.3 exchanges per nm² of O for 2 F, along the normal", "what_changes": "the aim", "about": "These values are gathered from the members' own records, and the series may have further members that aren't given here. A pair of members is compared in the methods that have both. The methods disagree on it if two put it in opposite orders, each by more than any stated margin, and it's otherwise too close to tell if one is within that margin. Signs are counted likewise. A percentage is null where the mean size is within the margin. Agreement between methods doesn't show that they're right.", "quantities": [{"quantity": "the share of its energy that the projectile takes away, in %", "methods_and_checks": ["Each value is from one trajectory of a neutral atom into a slab at rest, by Born–Oppenheimer dynamics in VASP in the functional that is named. It hasn't been checked against measurements. The periodic cells are small, which can change what leaves and the damage. Such cells were tested against much larger ones with Ar, on a learned potential. Where either cell lost an atom off its top, both lost as many in about 70%. The counts of broken bonds differed by 28% of their mean. Bonds are judged by distance."], "members": [{"member": "a point 0.1 Å from the highest Hf atom", "note": "In r²SCAN: The Ar is reflected, and keeps 6.95 eV (27.8% of its energy). Nothing else leaves within 700 fs. Once relaxed, atoms of the slab that have moved by over 1 Å: 3 F (the deepest began level with the host's top), of which 1 took a like atom's place (1 with no change of bonds, as when a group turns). The furthest move is 7.81 Å. Bonds between its remaining atoms that are broken: 2 Hf–F. New ones: 1 Hf–F (1.89 Å). That is only a rearrangement, within 0.2 eV of the untouched slab's energy. Its own record lists a doubt.", "r²SCAN": 27.8}, {"member": "point 1 of an evenly scattered sequence", "note": "In r²SCAN: The Ar is reflected, and keeps 11.26 eV (45.0% of its energy). Nothing else leaves within 545 fs. Once relaxed, atoms of the slab that have moved by over 1 Å: 2 F (the deepest began level with the host's top). The furthest move is 3.90 Å. Bonds between its remaining atoms that are broken: 1 Hf–F. New ones: none. That is only a rearrangement, within 0.2 eV of the untouched slab's energy. Its own record lists a doubt.", "r²SCAN": 45.0}]}, {"quantity": "the projectile's greatest depth beneath the host's highest atom, in Å", "methods_and_checks": ["Each value is from one trajectory of a neutral atom into a slab at rest, by Born–Oppenheimer dynamics in VASP in the functional that is named. It hasn't been checked against measurements."], "members": [{"member": "a point 0.1 Å from the highest Hf atom", "note": "Its own record lists a doubt.", "r²SCAN": -1.63}, {"member": "point 1 of an evenly scattered sequence", "note": "Its own record lists a doubt.", "r²SCAN": -0.91}]}, {"quantity": "the greatest kinetic energy of any of the slab's atoms, in eV", "methods_and_checks": ["Each value is from one trajectory of a neutral atom into a slab at rest, by Born–Oppenheimer dynamics in VASP in the functional that is named. It hasn't been checked against measurements."], "members": [{"member": "a point 0.1 Å from the highest Hf atom", "note": "Its own record lists a doubt.", "r²SCAN": 7.71}, {"member": "point 1 of an evenly scattered sequence", "note": "Its own record lists a doubt.", "r²SCAN": 5.66}]}, {"quantity": "the potential energy at the step with the greatest force on the projectile, in eV", "methods_and_checks": ["Single points in VASP on structures from one r²SCAN trajectory for each member, counted from the slab at rest and the projectile far away. All the methods share those structures, and what an impact leaves is partly chance, so their agreement doesn't make a jump between members a trend. No such energy has been checked against a measurement."], "members": [{"member": "a point 0.1 Å from the highest Hf atom", "note": "Its own record lists a doubt.", "r²SCAN": 12.2, "r²SCAN+rVV10": 12.06, "PBEsol": 11.6, "RPBE": 12.74}, {"member": "point 1 of an evenly scattered sequence", "note": "Its own record lists a doubt.", "r²SCAN": 11.26, "r²SCAN+rVV10": 11.1, "PBEsol": 10.77, "RPBE": 11.89}], "agreement": {"margin": 0.2, "all methods": {"on_each_member's_sign": {"agree": 2, "disagree": 0}, "on_each_pair's_order": {"agree": 1, "disagree": 0}}, "r²SCAN+rVV10 against r²SCAN": {"on_each_member's_sign": {"agree": 2, "disagree": 0}, "on_each_pair's_order": {"agree": 1, "disagree": 0}, "mean_difference": -0.15, "mean_absolute_difference_as_percent_of_the_mean_size": 1.3, "mean_absolute_difference_in_changes_between_members_as_percent_of_their_mean_size": 2.1}, "PBEsol against r²SCAN": {"on_each_member's_sign": {"agree": 2, "disagree": 0}, "on_each_pair's_order": {"agree": 1, "disagree": 0}, "mean_difference": -0.545, "mean_absolute_difference_as_percent_of_the_mean_size": 4.6, "mean_absolute_difference_in_changes_between_members_as_percent_of_their_mean_size": 11.7}, "RPBE against r²SCAN": {"on_each_member's_sign": {"agree": 2, "disagree": 0}, "on_each_pair's_order": {"agree": 1, "disagree": 0}, "mean_difference": 0.585, "mean_absolute_difference_as_percent_of_the_mean_size": 5.0, "mean_absolute_difference_in_changes_between_members_as_percent_of_their_mean_size": 9.6}}}, {"quantity": "the lasting energy of the relaxed slab and of all that left it, in eV", "methods_and_checks": ["Single points in VASP on structures from one r²SCAN trajectory for each member, counted from the slab at rest and the projectile far away. All the methods share those structures, and what an impact leaves is partly chance, so their agreement doesn't make a jump between members a trend. No such energy has been checked against a measurement. The periodic cells are small, which can change what leaves and the damage. Such cells were tested against much larger ones with Ar, on a learned potential. Where either cell lost an atom off its top, both lost as many in about 70%. The counts of broken bonds differed by 28% of their mean. Bonds are judged by distance."], "members": [{"member": "a point 0.1 Å from the highest Hf atom", "note": "Its own record lists a doubt.", "r²SCAN": 0.12, "r²SCAN+rVV10": 0.13, "PBEsol": 0.11, "RPBE": -0.07}, {"member": "point 1 of an evenly scattered sequence", "note": "Its own record lists a doubt.", "r²SCAN": 0.11, "r²SCAN+rVV10": 0.14, "PBEsol": 0.12, "RPBE": -0.19}], "agreement": {"margin": 0.3, "all methods": {"on_each_member's_sign": {"agree": 0, "disagree": 0, "too_close_to_tell": 2}, "on_each_pair's_order": {"agree": 0, "disagree": 0, "too_close_to_tell": 1}}, "r²SCAN+rVV10 against r²SCAN": {"on_each_member's_sign": {"agree": 0, "disagree": 0, "too_close_to_tell": 2}, "on_each_pair's_order": {"agree": 0, "disagree": 0, "too_close_to_tell": 1}, "mean_difference": 0.02, "mean_absolute_difference_as_percent_of_the_mean_size": null, "mean_absolute_difference_in_changes_between_members_as_percent_of_their_mean_size": null}, "PBEsol against r²SCAN": {"on_each_member's_sign": {"agree": 0, "disagree": 0, "too_close_to_tell": 2}, "on_each_pair's_order": {"agree": 0, "disagree": 0, "too_close_to_tell": 1}, "mean_difference": 0.0, "mean_absolute_difference_as_percent_of_the_mean_size": null, "mean_absolute_difference_in_changes_between_members_as_percent_of_their_mean_size": null}, "RPBE against r²SCAN": {"on_each_member's_sign": {"agree": 0, "disagree": 0, "too_close_to_tell": 2}, "on_each_pair's_order": {"agree": 0, "disagree": 0, "too_close_to_tell": 1}, "mean_difference": -0.245, "mean_absolute_difference_as_percent_of_the_mean_size": null, "mean_absolute_difference_in_changes_between_members_as_percent_of_their_mean_size": null}}}]}